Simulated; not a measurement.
{"formula": "In3S4", "space_group": "Fd-3m", "property": "surface energy and work function", "of": {"face": "(1 1 1)", "termination": "half a plane of In, with In at 0.80 Å and 3 S at 1.65 Å beneath it as cut"}, "method": {"name": "r²SCAN on a slab", "program": "dft", "known_error": "In our r²SCAN tests, work functions were 0.2 eV too low on average and up to 0.7 (37 faces of 16 crystals), and five elements' mean surface energies within 21% of measurement; compounds' are untested."}, "notes": ["The surface stress is rough: in our test on one face of a metal, it went from 0.8 to 1.9 N/m with the mesh and the thickness.", "The cut leaves half of one plane on each side, and a face that ends in a whole plane can have very different values.", "The cut breaks 9.5 In–S (2.55 to 2.67 Å) bonds per nm², for the two new faces together.", "The slab is bare and stoichiometric. A learned potential (PET-OMat) chose its cut and starting positions, from which r²SCAN relaxed it. A reconstruction may have been missed, and no other thickness was tried.", "The remaining notes are on the crystal's structure and ground state.", "A real form can lie above another if it is made at high pressure or temperature. DFT can also misrank two forms, as r²SCAN puts rutile above anatase, and hcp Co above bcc."], "caution": "Some of these results are doubtful; see the notes after them.", "values": {"surface_energy_J_per_m2": 0.033, "work_function_eV": null, "tensile_surface_stress_averaged_over_directions_N_per_m": 1.4, "outer_atoms_move_out_from_slab_middle_A": {"In": 0.16}}, "structure": {"origin_choice": 2, "cell": {"a": 11.048}, "sites": [["In", "8a", 0.125, 0.125, 0.125], ["In", "16d", 0.5, 0.5, 0.5], ["S", "32e", 0.2584, 0.2584, 0.2584]], "relaxed_in": "r²SCAN", "starting_structure": "a calculated one from the Materials Project", "slab": {"atoms": 56, "thickness_A": 12.8, "surface_cell": {"a": 7.81, "b": 13.53, "gamma": 90.0}}}, "ground_state": {"method": "r²SCAN", "program": "dft", "energy_above_hull_meV_per_atom": 74, "magnetic_order": "none"}, "notes_on_the_results": {"notes": ["The crystal has next to no gap, but the slab has one of 0.53 eV, and its Fermi level is taken at the middle of that. So its levels are unreliable, and aren't given as values.", "Relaxing moves In atoms by up to 1.2 Å, so the values are of a face that has rearranged, and may no longer end as it was cut.", "The surface energy is so low that long-range dispersion forces, which r²SCAN lacks, may add much to it.", "The atoms of so soft a crystal can stay where the learned potential left them, with forces under the limit, so the outer atoms' moves are unsure.", "Another cut of this face gives 0.047 J/m², as the mean of its two sides.", "The remaining notes are on the crystal's structure and ground state.", "Another structure of this formula, one from Alexandria in space group R-3m, lies 17 meV per atom below the crystal."]}, "run_times": {"this_property": ["The learned potential PET-OMat, first guess at the structure, which DFT may not use (14 atoms): 10 s on 4 vCPUs (Intel Xeon).", "The learned potential PET-OMat, screening and relaxations of candidate slabs, 3 runs (at most 112 atoms): from 84 s (1 face) to 4.6 min (8 faces) on 16 vCPUs, summing to 9.2 min.", "r²SCAN relaxation in a fixed cell, 5 runs (cell with vacuum): from 2.4 min (28 atoms, 25 k-points, 4 steps) to 33 min (112 atoms, 9 k-points, 7 steps) on 16 vCPUs, summing to 57 min.", "r²SCAN single point, 7 runs: from 31 s (28 atoms, 49 k-points, cell with vacuum) to 2.6 min (56 atoms, 28 k-points, cell with vacuum) on 16 vCPUs (AMD EPYC), summing to 9.1 min.", "r²SCAN single point, 2 runs (14 atoms): 40 s (539 k-points) and 45 s (588 k-points) on 4 vCPUs (AMD EPYC).", "r²SCAN single point (112 atoms, 16 k-points, cell with vacuum): 3.2 min on 32 vCPUs (AMD EPYC).", "r²SCAN single point with band energies (56 atoms, 28 k-points, bands at 14 k-points, cell with vacuum): 6.0 min on 16 vCPUs (Intel Xeon).", "Together these used 24 vCPU-hours.", "These runs were for 5 cuts of its faces together."]}}